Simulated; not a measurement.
{"film": "hydrogenated amorphous silicon carbonitride (SiCN:H) with 21% H", "guest": "Sr", "method": "Plane-wave PAW DFT in our DFT code, at Γ, in fixed periodic cells with one added atom of the guest. Many starts were proposed by a learned potential, and r²SCAN found every structure here, with a cutoff of 330 eV, coarse grids and a held total spin. Energies are single points at those structures, with a free spin and the program's search for lower electronic states, in r²SCAN, r²SCAN+rVV10 and PBEsol at 570 eV, and in HSE06 and DD-PBE0 at 510 eV. (The cutoffs are smooth, and the program's warnings quote their upper ends, 10% higher.) Another method may prefer another site, spin or path than r²SCAN's. DD-PBE0 is PBE0 with 1/ε∞ of exact exchange, here 0.23. A full shell with a wide gap was tested for a magnetic state only in r²SCAN. There is no spin–orbit coupling, and no thermal or zero-point term. A cell's highest filled and lowest empty Kohn–Sham levels are given where they lie at the guest, shifted for its images, which can put them outside the gap.", "cells": "The film is modelled by 5 periodic cells, with no surface, which were chosen from 12 for a low energy and a wide gap. Each was built from chosen groups, with no dangling bond, by Wooten, Winer and Weaire's bond switching on our own rough springs, at a chosen 2.35 g/cm³, so its chemistry is assumed, and a deposited film has more defects. The learned potential PET-MAD-S 1.6 then relaxed each, with or without a brief anneal, and kept whichever of 60 or more local disturbances lowered it, and r²SCAN+rVV10 relaxed it to zero stress. This record uses 2 of them. Once relaxed, the first has one twofold N.", "check_against_measurements": "We found no measured energy of solution or charge level to check these against. Ten ions' bonds in silica, two silicate glasses and As₂Se₃ were a mean of 3.7% from those in X-ray absorption, and mostly too long, which missed our mark of 3%. The measured ions have compensating charges nearby, which these lack, and six are in a glass of another composition.", "known_errors": "Cells scatter by a median 0.14 eV, and in 10 trials another seed's first search moved the stablest energy by a mean of 0.15 eV (each about 6% of a typical one), and at worst by 0.65 eV. In cells four times as large, 9 energies at charge +1 moved by a mean of 0.02 eV (about 1%), 16 at +2 by 0.10 eV (2%), and 10 at higher charges by 0.25 eV (5%), and at worst by 0.53 eV. About a tenth of charged sites have a potential that is centred away from the guest, and can be further off. VASP's r²SCAN, at the same structures, differed from 21 energies of solution by a mean of 0.04 eV (1.5%). A search twice as hard found a site over 0.1 eV lower for 16 of 81 charges, and ended that much higher for 3. Real films have rarer and deeper sites, and other defects, than a few small cells do, and their density may differ.", "film_alone": {"atoms_in_a_cell": {"Si": 46, "N": 32, "C": 26, "H": 28}, "density_g_per_cm3": 2.51, "r²SCAN_permittivity_at_Γ_as_a_median_of_three_cells": {"static": 7.48, "optical": 4.29}, "gap_at_Γ_eV": {"r²SCAN": 3.16, "r²SCAN+rVV10": 3.14, "PBEsol": 2.68, "HSE06": 3.91, "DD-PBE0": 4.5}, "flaws_summed_over_these_cells": {"N with 2 bonds": 1, "C with 5 bonds": 1, "Si with 5 bonds": 1, "N with 4 bonds": 1}}, "definitions": "An energy of solution is that of moving one atom from its own crystal (fcc Sr, relaxed in each semilocal method on a dense mesh), or from the vacuum, to the lowest site found in a cell. Any electrons go to or from the middle of that method's gap. A real contact sets another Fermi level, and each eV higher adds the charge × 1 eV, so a negative energy needn't mean that the metal dissolves. A charge is the whole cell's, and needn't be the guest's oxidation state. Its images are corrected by Kumagai and Oba's scheme. Charges from 0 to +2 were tried. A learned potential relaxed over 100 starts in a cell, in its voids and its bonds, and at each charge r²SCAN relaxed the lowest few and some others. In cell 1 r²SCAN also started from low sites found there for Ca. The guest replaces no atom, so a slow reaction with the film could end lower. A charge has values only if r²SCAN leaves no loose electron, hole or spin in the film in at least half of the cells, though the film's own bonds may take up or give a pair of electrons. A level under 0 or over the gap lies in a band. Two of the film's atoms count as bonded up to 0.33 Å over their covalent radii's sum, unless both are Si, Ge, B or P and they share two or more N, O or C neighbours. A bond is listed as broken or made only if their distance also changes by over 0.5 Å, and a metal's contacts with metals, Si or Ge aren't listed.", "stablest_charge_at_mid-gap": {"r²SCAN": "0", "r²SCAN+rVV10": "0", "PBEsol": "0", "HSE06": "0", "DD-PBE0": "0"}, "its_mean_energy_of_solution_eV": {"from_its_crystal": {"r²SCAN": -3.75, "r²SCAN+rVV10": -3.9, "PBEsol": -3.09}, "from_the_free_atom": {"r²SCAN": -5.58, "r²SCAN+rVV10": -5.88, "PBEsol": -4.9, "HSE06": -5.07, "DD-PBE0": -5.05}}, "mean_charge_levels_over_the_valence_edge_eV": {"r²SCAN": {"+2/0": 0.24}, "r²SCAN+rVV10": {"+2/0": 0.25}, "PBEsol": {"+2/0": 0.19}, "HSE06": {"+2/0": 0.82}, "DD-PBE0": {"+2/0": 1.11}}, "methods_agree_on": {"the_stablest_charge": true, "the_sign_from_its_crystal": true, "the_sign_from_the_free_atom": true}, "by_charge": {"0": {"mean_from_its_crystal_eV": {"r²SCAN": -3.75, "r²SCAN+rVV10": -3.9, "PBEsol": -3.09}, "mean_from_the_free_atom_eV": {"r²SCAN": -5.58, "r²SCAN+rVV10": -5.88, "PBEsol": -4.9, "HSE06": -5.07, "DD-PBE0": -5.05}, "r²SCAN_lowest_sites": {"cell 1": {"from_its_crystal_eV": -4.12, "film's_bonds_changed": {"broken": {"Si–C": 3, "Si–N": 7, "C–H": 1}, "made": {"Si–Si": 1, "Si–N": 6, "Si–C": 2, "C–H": 1}}, "neighbours_Å": "N 2.44, N 2.61, N 2.64, N 2.65, N 2.73, H 2.77, N 2.94", "cell's_moment_μB": 0, "highest_filled_level": {"over_the_film's_valence_edge_eV": 0.5, "share_on_the_guest": 0.01}, "atoms_within_3.6_Å_of_the_guest_xyz": "N -0.28 -0.68 -2.33; N 2.51 -0.23 -0.69; N -0.62 2.51 0.56; N -1.98 1.10 -1.38; N 0.80 -2.60 -0.13; H -1.50 -2.00 -1.18; N -0.81 -1.77 2.20; H 1.01 0.24 2.76; Si 2.45 -1.74 -0.03; H -1.60 -2.08 1.64; Si 0.79 -2.55 1.73; Si -1.61 2.64 -0.84; Si -1.48 0.31 -2.84; C 2.36 -1.74 1.73; Si 3.29 1.05 0.05; Si 0.85 3.32 0.97"}, "cell 2": {"from_its_crystal_eV": -3.38, "film's_bonds_changed": {"broken": {"Si–N": 2, "Si–C": 1, "C–H": 1}, "made": {"Si–H": 1, "Si–C": 1}}, "neighbours_Å": "H 2.46, N 2.52, H 2.55, H 2.56, N 2.60, N 2.62", "guest's_Bader_charge_e": 1.59, "cell's_moment_μB": 0}}}, "+2": {"mean_from_its_crystal_eV": {"r²SCAN+rVV10": -1.27, "PBEsol": -0.79}, "mean_from_the_free_atom_eV": {"r²SCAN+rVV10": -3.24, "PBEsol": -2.6, "HSE06": -2.79, "DD-PBE0": -2.77}, "r²SCAN_lowest_sites": {"cell 1": {"from_its_crystal_eV": -1.31, "charge_correction_in_that_eV": 1.1, "film's_bonds_changed": {"broken": {"Si–C": 4, "Si–N": 7, "C–H": 1}, "made": {"Si–Si": 1, "Si–N": 6, "Si–C": 2, "C–N": 1, "C–H": 1}}, "neighbours_Å": "N 2.47, N 2.53, N 2.55, N 2.61, H 2.67, N 2.78, N 2.95", "cell's_moment_μB": 0, "atoms_within_3.6_Å_of_the_guest_xyz": "N 0.07 -0.61 -2.39; N -1.70 1.15 -1.48; N 2.54 -0.26 -0.03; N -0.30 2.55 0.47; H -1.11 -2.01 -1.35; N -0.56 -1.74 2.09; N 1.19 -2.68 -0.23; H -1.37 -2.17 1.64; Si 1.04 -2.38 1.61; H 1.34 0.40 2.74; C 2.51 -1.23 1.39; Si -1.30 2.69 -0.93; Si -1.15 0.39 -2.94; Si 2.80 -1.93 -0.20; C -1.99 -2.65 -1.30; H -2.38 -2.64 -0.28"}, "cell 2": {"charge_correction_in_that_eV": 1.14, "film's_bonds_changed": "none", "neighbours_Å": "H 2.40, N 2.64, H 2.66, N 2.68, N 2.76", "guest's_Bader_charge_e": 1.66, "cell's_moment_μB": 0, "atoms_within_3.6_Å_of_the_guest_xyz": "H 0.69 2.15 0.79; N -2.11 -1.38 0.77; H 1.49 -2.14 -0.55; N -1.02 0.15 -2.47; N -2.19 1.62 0.39; H -0.58 0.78 2.72; Si -3.08 0.07 0.42; H -0.40 -0.40 -3.08; N -0.06 -2.11 2.72; H 1.55 -0.10 -3.23; Si -1.82 -1.84 2.50"}}}}, "charges_with_no_value": {"+1": "In r²SCAN much of the spin lies in the film, away from the guest, in most or all of the cells."}, "doubts": ["Some of these results are doubtful; see the notes after them."], "notes_on_the_results": {"doubts": ["No lower charge than the stablest was tried.", "At charge 0 in cell 1, the guest binds to or undoes a flaw of the cell's own (C with 5 bonds, N with 2 bonds), which may hold some of the charge, and may be rarer in a real film.", "At charge 0 in cell 1, the film ends 2.05 eV lower in r²SCAN once the guest is taken out again, and that gain isn't counted.", "At charge 0 in cell 2, the guest binds to or undoes a flaw of the cell's own (N with 4 bonds), which may hold some of the charge, and may be rarer in a real film.", "At charge 0, the cells' sites rank quite differently in PBEsol than in r²SCAN, so the mean there is probably too high, and its levels unsure.", "At charge +2 in cell 1, the guest binds to or undoes a flaw of the cell's own (C with 5 bonds, N with 2 bonds), which may hold some of the charge, and may be rarer in a real film.", "At charge +2 in cell 1, the film ends 2.05 eV lower in r²SCAN once the guest is taken out again, and that gain isn't counted.", "At charge +2, the cells' sites rank quite differently in PBEsol than in r²SCAN, so the mean there is probably too high, and its levels unsure."]}, "run_times": ["the guest's starting places, by geometry alone, 2 runs: 18 s each on 4 vCPUs (AMD EPYC 9755).", "relaxations with a learned potential, and not DFT, 12 runs (133 atoms): 7 to 35 s each on one shared H100.", "relaxations at each charge, in r²SCAN at the searches' cutoff, in our DFT code, 2 runs (133 atoms): 46 to 69 s each on one H100.", "relaxations at each charge, in r²SCAN at the searches' cutoff, in our DFT code, 4 runs (133 atoms): 27 to 113 s each on 4 vCPUs (AMD EPYC 9755).", "relaxations of the film with the guest taken out, in r²SCAN at the searches' cutoff, in our DFT code, 5 runs (132 atoms): 159 to 294 s each on 4 vCPUs (AMD EPYC 9755).", "single points in r²SCAN, with the search for lower states, in our DFT code, 5 runs (132 atoms): 98 to 363 s each on 8 vCPUs (AMD EPYC 9755).", "single points in r²SCAN, then r²SCAN+rVV10, then PBEsol, with the search for lower states, in our DFT code, 6 runs (132 to 133 atoms): 62 to 118 s each on 8 vCPUs (AMD EPYC, AMD EPYC 9755).", "single points in HSE06, then DD-PBE0, with the search for lower states, in our DFT code, 2 runs (132 atoms): 12 s each on one H200.", "single points in HSE06, then DD-PBE0, with the search for lower states, in our DFT code, 4 runs (133 atoms): 14 to 23 s each on one H100.", "the free atom in r²SCAN, in our DFT code (1 atoms): 42 s on 8 vCPUs (AMD EPYC).", "the free atom in r²SCAN+rVV10, in our DFT code (1 atoms): 44 s on 8 vCPUs (AMD EPYC).", "the free atom in PBEsol, in our DFT code (1 atoms): 8 s on 8 vCPUs (AMD EPYC).", "the free atom in HSE06, in our DFT code (1 atoms): 36 s on 8 vCPUs (AMD EPYC).", "the free atom in DD-PBE0, in our DFT code (1 atoms): 29 s on 8 vCPUs (AMD EPYC).", "the guest's own crystal, relaxed in r²SCAN, in our DFT code (1 atoms): 41 s on 8 vCPUs (AMD EPYC).", "the guest's own crystal, relaxed in r²SCAN+rVV10, in our DFT code (1 atoms): 44 s on 8 vCPUs (AMD EPYC).", "the guest's own crystal, relaxed in PBEsol, in our DFT code (1 atoms): 12 s on 8 vCPUs (AMD EPYC)."]}